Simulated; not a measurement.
{"formula": "BaZnO2", "space_group": "P3_121", "property": "point defect", "of": {"defect": "Ba on Zn's site"}, "method": {"name": "HSE06 supercell at one k-point, with the atoms held where r²SCAN left them after a search in PBEsol, and corrected for its size", "program": "VASP 6.6.1, with our DFT code for the band gap and the permittivities, and pydefect 0.10.1 for the correction", "known_error": "This sort of defect wasn't checked systematically, but donors' levels deeper than 0.1 eV were 0.3 eV from measured ones on average, and anion vacancies' 0.5 eV."}, "notes": ["Charges from +4 to −2 were calculated, in a supercell of 72 atoms whose images lie 10.2 Å apart. There, at one mean-value k-point, away from Γ, VASP relaxed 20 defect structures with PBEsol, and then, with r²SCAN, the best at each charge that the defect held. A relaxation stops, often at its first step in the second functional, once it is predicted to gain under 4 meV more in the first or 8 meV in the second, and that gain is counted. One that runs out of steps may have up to 50 meV left. The size correction (after Kumagai and Oba) uses a static permittivity of 13.2 to 14.4 by axis.", "An electron that might trap itself beside it wasn't sought. This Ba has no valence electron left to give once the defect's charge is 0, so at +2 the further holes are on the host's atoms, some of which may have formed a new bond. Only the nearest neighbours are listed, so longer bonds may be left out.", "The remaining notes are on the crystal's structure and ground state.", "The gap in r²SCAN is typically 20 to 30% too narrow, by our tests."], "caution": "Some of these results are doubtful; see the notes after them.", "values": {"host_band_gap_eV": 3.94, "stable_charges": [2, 1, 0], "transition_levels": [{"charges": "+2/+1", "above_valence_band_eV": 0.13, "below_conduction_band_eV": 3.81}, {"charges": "+1/0", "above_valence_band_eV": 0.59, "below_conduction_band_eV": 3.35}]}, "structure": {"cell": {"a": 5.88, "c": 6.729}, "sites": [["Ba", "3a", 0.3458, 0, "1/3"], ["Zn", "3b", 0.4162, 0, "5/6"], ["O", "6c", 0.1269, 0.7035, 0.9592]], "relaxed_in": "r²SCAN", "starting_structure": "a measured one from the Crystallography Open Database"}, "ground_state": {"method": "r²SCAN", "program": "our DFT code", "energy_above_hull_meV_per_atom": 0, "magnetic_order": "none"}, "notes_on_the_results": {"notes": ["VASP then ran HSE06 on four of the defect's structures and on the perfect cell, with the atoms held. Those are the states that were stable in r²SCAN or might become so, and the hybrid hasn't tested any other charge. The valence-band top is the perfect cell's highest level, moved by r²SCAN's step from its k-point to the true top, and the gap of 3.9 eV is HSE06's by our DFT code.", "As the Fermi level rises through the gap, the defect's charge goes from +2 to +1, then 0. (+2/+1) lies 0.13 eV above the valence-band top and 3.81 eV below the conduction-band bottom. (+1/0) lies 0.59 eV above the valence-band top and 3.35 eV below the conduction-band bottom. No negative state was found to be stable in the gap.", "Counting from the valence-band top, the study from r²SCAN's energies, in the same gap, has (+1/0) at 0.93 eV.", "At a charge of 0, it has 3 O at 2.35 to 2.63 Å, where Zn had 4 O at 1.92 to 2.02 Å, and lies 1.5 Å off the site. At a charge of +1, with one unpaired electron and 69% of the atoms' spin on two O, it has 4 O at 2.30 to 2.54 Å, where Zn had 4 O at 1.92 to 2.02 Å, and lies 0.7 Å off the site, and one O atom has moved 0.8 Å away from the defect's site. At a charge of +2, it has 4 O at 2.37 to 2.63 Å, where Zn had 4 O at 1.92 to 2.02 Å, and lies 1.5 Å off the site, and one O atom has moved 1.3 Å off its site.", "At a charge of +2, HSE06 leaves a force of 0.9 eV/Å, net of any in the perfect cell, on an atom, so that state might gain up to some tenths of an eV by relaxing.", "That near the valence-band top, and at so high a charge, (+2/+1) may not lie in the gap at all, given the error of the correction for the cell's size.", "HSE06 often makes so wide a gap too narrow, by a few tenths of an eV or, in the widest, by over 2 eV, so levels may lie further from one edge or both than is given, and one just inside the true gap may be missed."]}, "run_times": {"this_property": ["Our DFT code, r²SCAN single point (12 atoms, 4×4×4 k-mesh): 11 s on 4 vCPUs (Intel Xeon Platinum 8488C).", "Our DFT code, HSE06 single point with band energies (12 atoms, 4×4×4 k-mesh, bands at 1 k-point): 26 s on 16 vCPUs (AMD EPYC).", "Our DFT code, r²SCAN single point with band energies (12 atoms, 5×5×5 k-mesh, bands at 4 k-points): 8 s on 4 vCPUs (AMD EPYC 9R45).", "Our DFT code, r²SCAN DFPT Γ-point phonons, permittivity and Born charges with their ground state (12 atoms, 100 k-points, 100-point k-mesh for the density and further k-points of its own for the field's response): 86 s on 4 vCPUs (AMD EPYC 9R45).", "pydefect, finite-size charge corrections, 28 runs: 2 to 6 s each on 4 vCPUs, summing to 71 s.", "Its runs, timed or not, include those on the perfect crystal, and the semilocal search for the defect's structures."]}}